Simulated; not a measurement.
{"formula": "LaCu2InSn", "space_group": "P4/nmm", "property": "electric field gradients and quadrupole couplings", "method": {"name": "r²SCAN", "program": "dft", "known_error": "In our tests on 74 crystals, 83 quadrupole couplings of various elements lay typically 10% from the measured ones, and within 25% four times in five, though small ones can be far off."}, "notes": ["The gradients are for atoms at rest. Vzz is the tensor's principal value of largest size. A coupling is the size of eQVzz/h, for the isotope's tabulated quadrupole moment Q (Stone, IAEA, INDC(NDS)-0833, 2021). A site's number counts its element's sites in the structure's order.", "Spin–orbit coupling is left out, which can move the gradients at and beside In and Sn. In our tests it moved some heavy elements' by next to nothing, and Bi's in Bi₂Se₃ by over half."], "caution": "Some of these results are doubtful; see the notes after them.", "values": {"sites": {"La": {"Vzz_1e21_V_per_m2": 5.43, "asymmetry": 0.0, "isotope": "139La", "quadrupole_coupling_size_MHz": 27.0, "highest_NQR_line_MHz": 5.8}, "Cu1": {"Vzz_1e21_V_per_m2": -1.4, "asymmetry": 0.0, "Vzz_axis": "along c", "isotope": "63Cu", "quadrupole_coupling_size_MHz": 7.47, "highest_NQR_line_MHz": 3.74}, "Cu2": {"Vzz_1e21_V_per_m2": -0.05, "asymmetry": 0.0, "Vzz_axis": "along c (towards a neighbouring Sn)", "isotope": "63Cu", "quadrupole_coupling_size_MHz": 0.26, "highest_NQR_line_MHz": 0.13}, "In": {"Vzz_1e21_V_per_m2": -8.3, "asymmetry": 0.0, "isotope": "115In", "quadrupole_coupling_size_MHz": 155, "highest_NQR_line_MHz": 25.8}, "Sn": {"Vzz_1e21_V_per_m2": 3.99, "asymmetry": 0.0}}}, "structure": {"origin_choice": 2, "cell": {"a": 4.46, "c": 10.744}, "sites": [["La", "2c", 0.25, 0.25, 0.2374], ["Cu", "2a", 0.75, 0.25, 0], ["Cu", "2c", 0.25, 0.25, 0.6363], ["In", "2b", 0.75, 0.25, 0.5], ["Sn", "2c", 0.25, 0.25, 0.8731]], "relaxed_in": "r²SCAN", "starting_structure": "a calculated one from the Open Quantum Materials Database"}, "ground_state": {"method": "r²SCAN", "program": "dft", "energy_above_hull_meV_per_atom": 0, "magnetic_order": "none"}, "notes_on_the_results": {"notes": ["By Löwdin's projections, Cu1's d orbitals hold 9.74 electrons, and dxy + dx²−y² − (dxz + dyz)/2 − dz² is +0.01, with z along the axis of Vzz; Cu2's d orbitals hold 9.73 electrons, and dxy + dx²−y² − (dxz + dyz)/2 − dz² is 0.00, with z along the axis of Vzz. These counts move charge from anions to cations, so they compare only between sites with like neighbours, and to about 0.03 electron. A positive imbalance makes Vzz more positive, but uneven p orbitals, which aren't counted, often outweigh it.", "At La, In and Sn, a coarser mesh of k-points may change the gradient by up to a quarter, or by 0.04 × 10²¹ V/m² where it is small."]}, "run_times": {"this_property": ["r²SCAN single point with electric field gradients (10 atoms, 1,960 k-points): 23 s on 16 vCPUs (AMD EPYC).", "r²SCAN single point with electric field gradients (10 atoms, 864 k-points): 35 s on 4 vCPUs (AMD EPYC).", "r²SCAN single point (10 atoms, 384 k-points): 32 s on 4 vCPUs (AMD EPYC).", "Together these used 11 vCPU-minutes."]}}